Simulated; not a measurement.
{"formula": "InGa3Sn3", "space_group": "P6_3/m", "property": "orbital make-up of the electronic states", "method": {"name": "r²SCAN, with Löwdin's projections of the states", "program": "our DFT code", "known_error": "In our tests on 61 crystals, our DFT code and VASP agreed within 0.05 eV on a centre and 1 point on a share nine times in ten, but another choice of orbitals often changes a share by 10 to 60% of itself, and typically moves a centre by 0.1 eV, or by 0.3 for an early metal's d and 0.7 for a metal's p."}, "notes": ["Our DFT code projects the states on free atoms' orbitals, made orthogonal by Löwdin's method, and our own script averages over energy, so counts and shares are approximate.", "A shell's centre is the mean energy of the middle 80% of its filled states, over all its element's atoms, and its marks are the means around their 10% and 90% points. Its count includes its share of the bonds, so a formally empty shell has one too.", "Energies are from the Fermi level, and states are counted down to −17 eV. A shell may have gaps between its marks, so its centre is a mean and needn't be a level. Weight in a distant band can pull a mark far out, and the centre too.", "Densities of states are of both spins, and are converged to about 5%, except beside narrow peaks and in dips. Those at the Fermi level are averaged over about 0.1 eV, so beside a steep edge they take in its tail.", "The rest of the states lies in shells that aren't named, such as most elements' outer s, or in no orbital, as between the atoms.", "These states are calculated without spin–orbit coupling, which would split In 5p and Sn 5p.", "The remaining notes are on the crystal's structure and ground state.", "r²SCAN puts grey tin, the reference for Sn, about 0.1 eV per atom too far below white tin, the metal (against the real difference in Mehl et al., arXiv:2010.07168). So a metal's formation energy can be about 0.1 eV too high for each Sn atom, as our fit to measured intermetallics also finds, with a wide scatter. That changes its energy above the hull only where elemental Sn is a competing phase."], "caution": "The crystal's structure or ground state is in some doubt; see the notes after the results.", "values": {"filled_shells": {"In 5s": {"electrons_per_atom": 1.4, "centre_eV": -4.51, "lower_mark_eV": -8.6, "upper_mark_eV": -1.0}, "In 5p": {"electrons_per_atom": 1.7, "centre_eV": -4.04, "lower_mark_eV": -9.2, "upper_mark_eV": -0.7}, "Ga 4s": {"electrons_per_atom": 1.3, "centre_eV": -5.2, "lower_mark_eV": -10.0, "upper_mark_eV": -1.2}, "Ga 4p": {"electrons_per_atom": 1.8, "centre_eV": -4.39, "lower_mark_eV": -9.4, "upper_mark_eV": -0.7}, "Sn 5s": {"electrons_per_atom": 1.6, "centre_eV": -6.42, "lower_mark_eV": -9.8, "upper_mark_eV": -1.8}, "Sn 5p": {"electrons_per_atom": 2.2, "centre_eV": -3.24, "lower_mark_eV": -7.9, "upper_mark_eV": -0.5}}, "states_at_the_fermi_level_per_eV_per_atom": 0.48, "mean_states_per_eV_per_atom_in_ranges_from_the_fermi_level": {"−1.5 to 0 eV": 0.45, "−0.3 to 0 eV": 0.46, "0 to 0.3 eV": 0.48, "0 to 1.5 eV": 0.47}, "shares_at_the_fermi_level_percent": {"Sn 5p": 42, "Ga 4p": 26, "Ga 4s": 10, "In 5p": 8, "Sn 5s": 7, "In 5s": 4, "the rest": 3}, "states_at_the_fermi_level_per_eV_per_atom_of_its_element": {"In 5s": 0.14, "In 5p": 0.28, "Ga 4s": 0.11, "Ga 4p": 0.29, "Sn 5s": 0.075, "Sn 5p": 0.47}}, "structure": {"cell": {"a": 8.777, "c": 4.942}, "sites": [["In", "2c", "1/3", "2/3", 0.25], ["Ga", "6h", 0.0318, 0.2028, 0.25], ["Sn", "6h", 0.4328, 0.3584, 0.25]], "relaxed_in": "r²SCAN", "starting_structure": "a calculated one from the Alexandria database"}, "ground_state": {"method": "r²SCAN", "program": "our DFT code", "energy_above_hull_meV_per_atom": 196, "magnetic_order": "none"}, "notes_on_the_results": {"notes": ["Within 1.5 eV of the Fermi level the density of states, per eV and atom and averaged over about 0.1 eV, is highest (0.51) at +0.65 eV. Within 1.5 eV of the Fermi level it is lowest (0.39) at −0.75 eV.", "The remaining notes are on the crystal's structure and ground state.", "Started from a learned potential's guess instead, DFT relaxes the crystal into another form, with space group P6_3/m and 26.23 Å³ per atom, which is 51 meV per atom lower, and which the energy above the hull doesn't count."]}, "run_times": {"this_property": ["Our DFT code, r²SCAN single point with density of states (14 atoms, 175 k-points, 1,053-point k-mesh for the density of states): 31 s on 16 vCPUs (Intel Xeon)."]}}